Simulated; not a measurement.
{"formula": "CsNaAsH", "space_group": "P3m1", "property": "spin–orbit splittings at the band edges", "method": {"name": "r²SCAN with spin–orbit coupling", "program": "dft", "known_error": "In our tests on 11 semiconductors with no atom heavier than tellurium, r²SCAN's split-off energies were typically 5% under the measured ones (in Carrier and Wei, arXiv:cond-mat/0403409), while its gaps are usually too narrow, and its spin splittings have had only one test against measurement (Sakano et al., arXiv:1205.3005)."}, "notes": ["The bands, and so the gap, were made self-consistent with spin–orbit coupling, with no atom moved.", "The remaining notes are on the crystal's structure and ground state.", "The gap in r²SCAN+rVV10 is typically 20 to 30% too narrow, by our tests."], "values": {"r²SCAN_gap_without_the_coupling_eV": 1.36, "r²SCAN_gap_with_the_coupling_eV": 1.29, "valence_top_at": "A", "conduction_bottom_at": "Γ", "valence_spin_splitting_meV": 0, "valence_spin_splitting_coefficient_α_eV_Å": "under 0.05", "conduction_spin_splitting_meV": 0, "conduction_spin_splitting_coefficient_α_eV_Å": 0.13}, "structure": {"cell": {"a": 5.201, "c": 4.843}, "sites": [["Cs", "1a", 0, 0, 0], ["Na", "1b", "1/3", "2/3", 0.4957], ["As", "1c", "2/3", "1/3", 0.4945], ["H", "1c", "2/3", "1/3", 0.8126]], "relaxed_in": "r²SCAN+rVV10", "starting_structure": "a calculated one from the Alexandria database"}, "ground_state": {"method": "r²SCAN+rVV10", "program": "dft", "energy_above_hull_meV_per_atom": 0, "magnetic_order": "none"}, "notes_on_the_results": {"notes": ["Without the coupling, neither edge is a threefold level that lies clear of the other bands, so no split-off energy is given.", "Spins at the valence edge: the band's two branches lie within 1 meV of each other. Near A they have no splitting that is linear in k, or one with a coefficient under 0.05 eV Å. The fit gives about 0.008, which is too small to be resolved here.", "Spins at the conduction edge: the band's two branches lie within 1 meV of each other. Near Γ they part by 2αk, with a linear coefficient α of 0.13 eV Å across [0 0 1] and next to nothing along it. The spins circle round the point at right angles to k, in Rashba's pattern. Their component along any one axis makes up at most 50% of their squared length, with each direction of k weighted by its splitting squared. Rashba's pattern makes up 100% of the spins' squared length, with the same weights."]}, "run_times": {"this_property": ["r²SCAN single point, 2 runs (4 atoms): 4 s (5×5×5 k-mesh) and 6 s (384 k-points) on 4 vCPUs (Intel Xeon).", "r²SCAN single point with band energies, 2 runs (4 atoms, 5×5×5 k-mesh): 6 s (bands at 93 k-points) and 8 s (bands at 17 k-points) on 4 vCPUs (Intel Xeon).", "r²SCAN+SOC single point with band energies (4 atoms, 5×5×5 k-mesh, with a search for the band edges over many further k-points): 12 s on 16 vCPUs (Intel Xeon).", "Together these used 4.8 vCPU-minutes."]}}